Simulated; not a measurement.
{"formula": "W3MnB4", "space_group": "Pmm2", "property": "optical response and colour of a metal", "method": {"name": "r²SCAN", "program": "dft", "known_error": "In our tests on 21 metals, its reflectance near 633 nm missed the measured one by 4 percentage points in the median, but by 19 to 28 in copper, TiN and AuAl₂, and in an earlier test by 38 in VN."}, "notes": ["The spectrum is that of independent particles, without local fields or spin–orbit coupling. The free electrons' damping isn't calculated, but taken as 0.1 eV. The transitions between bands are smeared by 0.1 eV, and their lifetimes, which would smooth peaks and dips, are left out.", "A reflectance is a flat surface's at normal incidence, and the colour is that of its mirror reflection in daylight. They and ε are means over polarisations. The film is free-standing and has that mean ε, and the sunlight is AM1.5G. The sphere is far smaller than the wavelength, and a value for a range is a mean over photon energy.", "These are the figures of the magnetic order that is given, and can change much with that order. The plasma energy and colour can be far off if the moments are false.", "The lowest plasmon is taken as the first energy at which ε₁ rises through zero with an ε₂ under 2, or under 5 if that zero is sharp.", "The remaining notes are on the crystal's structure and ground state.", "r²SCAN can give a metal moments that are too large, or that the real one lacks, and can choose the wrong order."], "values": {"unscreened_plasma_energy_of_free_electrons_eV": 4.94, "least_unscreened_plasma_energy_over_polarisations_eV": 4.43, "polarisation_of_plasmon_and_onset": "along a", "lowest_plasmon_eV": null, "interband_onset_eV": null, "reflectance_percent": {"450 nm": 53, "550 nm": 55, "633 nm": 57, "650 nm": 57}, "permittivity_at_633_nm": {"ε1": -0.63, "ε2": 23}, "interband_ε2": {"0.5 eV": 55, "0.75 eV": 51, "1 eV": 45, "1.25 eV": 35, "1.5 eV": 31, "2 eV": 23, "3 eV": 15, "5 eV": 12}, "plasmonic_quality_−ε1/ε2_at_633_nm": 0.03, "colour_CIELAB": {"L*": 79, "a*": 0, "b*": 2, "C*": 2}, "sunlight_absorbed_by_an_opaque_piece_percent": 39, "daylight_through_a_10_nm_film_percent": 20, "width_of_hyperbolic_range_eV": 0.0, "absorption_of_a_small_sphere_in_water_um2_per_um3": {"400 to 700 nm": 14, "700 to 1350 nm": 4.3}, "mean_interband_ε2_from_800_to_2500_nm": 43}, "structure": {"cell": {"a": 3.068, "b": 3.138, "c": 8.272}, "sites": [["W", "1a", 0, 0, 0], ["W", "1b", 0, 0.5, 0.4893], ["W", "1c", 0.5, 0, 0.7022], ["Mn", "1d", 0.5, 0.5, 0.2102], ["B", "1a", 0, 0, 0.2773], ["B", "1b", 0, 0.5, 0.7913], ["B", "1c", 0.5, 0, 0.4005], ["B", "1d", 0.5, 0.5, 0.9181]], "relaxed_in": "r²SCAN", "starting_structure": "a calculated one from the Materials Project"}, "ground_state": {"method": "r²SCAN", "program": "dft", "energy_above_hull_meV_per_atom": 5, "magnetic_order": "ferromagnetic"}, "notes_on_the_results": {"notes": ["The free electrons' plasma energy is 4.94 eV (5.7 along a, 4.4 along b and 4.6 along c). The plasmon is given for light polarised along a, where the crystal conducts best. That polarisation's ε₁ first rises through zero at 2.00 eV, but with an ε₂ of 21 that is too damped to count as a plasmon. That polarisation has no plasmon up to 24 eV.", "For light polarised along a, the ε₂ of the transitions between bands is already over 1 at 0.3 eV, the lowest energy that is looked at, so no onset is given.", "At 633 nm, by axis, ε is −0.47 + 20i along a, 0.19 + 26i along b and −1.6 + 23i along c. Depending on the polarisation, it reflects 54% along a, 58% along b and 57% along c, a contrast of 3 points by the unrounded values.", "The absorption of a small sphere of it in water has no strong, clear peak between 0.5 and 5 eV, but rises to 35 μm² per μm³ by 5 eV. The sphere's plasmon needs ε₁ near −3.5 and a small ε₂.", "From 2.22 eV to 3.22 eV, ε₁ is negative for one polarisation and positive for another, and that is the widest of several such stretches. But to count as hyperbolic it has to be larger in size than ε₂ in both, and no such range is 0.05 eV wide. Within that stretch it comes nearest at 3.09 eV, where ε is −1.5 + 11i along a, 2.3 + 17i along b and −0.77 + 14i along c."]}, "run_times": {"this_property": ["r²SCAN single point with independent-particle optics (8 atoms, 1,024 k-points, 48 empty bands, k·p interpolation between the k-points, spin-polarised): 4.8 min on 16 vCPUs (AMD EPYC)."]}}